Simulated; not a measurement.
{"formula": "CaMg3(CO3)4", "space_group": "R32", "property": "point defect", "of": {"defect": "F on O's site", "site": ["O", "9e", 0.8649, 0, 0.5]}, "method": {"name": "r²SCAN supercell at one k-point, searched from several starting structures in PBEsol, corrected for its size, and set against HSE06's band edges", "program": "VASP 6.6.1, with our DFT code for the band edges and the permittivity, and pydefect 0.10.1 for the correction", "known_error": "Twenty donors' levels were 0.15 eV from measured ones on average, but the seven deeper than 0.1 eV were 0.4 off and the worst 1.4; formation energies were 0.5 eV off for Schottky and Frenkel pairs, nearly all in halides, and a like calculation of neutral oxygen vacancies was 0.8 eV off."}, "notes": ["Charges from +1 to −1 were calculated, in a supercell of 80 atoms whose images lie 9.5 Å apart. There, at one mean-value k-point, away from Γ, VASP relaxed twelve defect structures with PBEsol, and then, with r²SCAN, the best at each charge that the defect held. A relaxation stops, often at its first step in the second functional, once it is predicted to gain under 4 meV more in the first or 8 meV in the second, and that gain is counted. One that runs out of steps may have up to 50 meV left. The size correction (after Kumagai and Oba) uses a static permittivity of 7.8 to 8.5 by axis. Of three sites it is on the one that is lowest at a charge of +1, by 0.18 and 0.19 eV in PBEsol. Its other charges were started only there, and on another site its levels may differ.", "The remaining notes are on the crystal's structure and ground state.", "The gap in r²SCAN is typically 20 to 30% too narrow, by our tests."], "caution": "Some of these results are doubtful; see the notes after them.", "structure": {"cell": {"a": 9.507, "c": 7.773}, "sites": [["Ca", "3a", 0, 0, 0], ["Mg", "9d", 0.5438, 0, 0], ["C", "3b", 0, 0, 0.5], ["C", "9e", 0.4553, 0, 0.5], ["O", "9e", 0.5909, 0, 0.5], ["O", "9e", 0.8649, 0, 0.5], ["O", "18f", 0.0106, 0.2088, 0.1826]], "relaxed_in": "r²SCAN", "starting_structure": "a measured one from the Crystallography Open Database"}, "values": {"host_band_gap_eV": 7.04, "stable_charges": [1, 0, -1], "transition_levels": [{"charges": "+1/0", "above_valence_band_eV": 3.81, "below_conduction_band_eV": 3.23}, {"charges": "0/-1", "above_valence_band_eV": 4.34, "below_conduction_band_eV": 2.7}], "formation_energy_with_fermi_level_at_valence_band_top_eV": {"+1": -1.06, "0": 2.75, "-1": 7.08}, "formation_energy_with_fermi_level_in_mid_gap_eV": 2.45, "growth_for_these_energies": {"favours_the_defect": "most", "chemical_potentials_from_elements_at_0_K_eV": {"F": -3.32, "O": -2.05}, "in_equilibrium_with": ["the phases into which the crystal would decompose, in its place", "elemental C", "solid MgCO₃ from the Materials Project", "solid CaMg(CO₃)₂ from the Materials Project", "solid CO₂ from the Materials Project", "solid CaF₂ from the Materials Project"]}, "unpaired_electrons": {"+1": 0, "0": 1, "-1": 0}, "capture_of_a_carrier": {"charge_before": 0, "captures": "hole", "zero_phonon_line_eV": 3.81, "relaxation_energy_eV": 2.65, "mean_phonon_energy_meV": 76, "huang_rhys_factor": 34.6, "classical_barrier_to_nonradiative_capture_eV": 0.13, "emission_peak_if_radiative_eV": 1.16, "emission_width_at_300_K_eV": 1.12}}, "ground_state": {"method": "r²SCAN", "program": "our DFT code", "energy_above_hull_meV_per_atom": 5, "magnetic_order": "none"}, "notes_on_the_results": {"notes": ["Aligned by the mean electrostatic potential, HSE06's valence-band top lies 0.93 eV below r²SCAN's, and its conduction-band bottom 0.46 eV above r²SCAN's, whose gap is 5.64 eV with the supercell's settings. Unless it is said below, a deep level stays put while those edges move, so its depth changes by that edge's shift.", "At a charge of +1, it has 1 C at 1.44 Å, where O had 1 C at 1.28 Å. At a charge of 0, with one unpaired electron and 58% of the atoms' spin on one C, it has 2 Mg at 1.94 Å and 1 C at 2.06 Å, where O had 1 C at 1.28 Å and 2 Mg at 2.10 Å, and lies 0.3 Å off the site. At a charge of −1, it has 2 Mg at 1.90 Å, where O had 1 C at 1.28 Å and 1 Mg at 2.10 Å (of which 1 C is now 2.32 Å away), and lies 0.4 Å off the site, and one C atom has moved 0.9 Å away from the defect's site.", "These energies put the crystal 5 meV per atom above its competing phases of other formulas, which is within the functional's error, so it is taken as level with them, which narrows the chemical potentials' range or fixes them.", "At a charge of 0 the defect can capture a hole from the valence-band top, which frees 3.81 eV. The atoms then move, by 3.6 amu^½ Å in mass-weighted distance, and give 2.65 eV to phonons, so the emission peaks at 1.16 eV. Of that relaxation, 0.40 eV is the correction for the cell's size, mostly for the ions' polarisation beyond it. The motion and its forces are only those within the cell. By the forces that set off that motion, the phonons' mean energy is 76 meV, and so the Huang–Rhys factor is 35. That makes the band 1.06 eV wide at half its height in the cold, and 1.12 eV at 300 K. The two states' parabolas cross 0.13 eV up, which is the classical barrier to capture without light. Any error in HSE06's gap passes into these energies. Stiff modes rule the phonons' mean energy, so the Huang–Rhys factor is a lower bound. The hole is taken from its band's edge, though by this method it first traps itself in this crystal, by 1.09 eV, which would lower the zero-phonon line by as much. In our tests in GaN, this method's emission peaks were 0.15 to 0.9 eV too low.", "F₂ and O₂ are taken as no richer than at 1000 K and 1 bar, and all else is at 0 K. With the Fermi level less than 1.06 eV above the valence-band top its energy is below zero, so it would form until it had pushed the Fermi level back.", "Only the nearest neighbours are listed, so longer bonds may be left out. HSE06 often makes so wide a gap too narrow, by a few tenths of an eV or, in the widest, by over 2 eV, so levels may lie further from one edge or both than is given, and one just inside the true gap may be missed. The edges' error also passes into the formation energies of charged states, and of those with a shallow or localised carrier."]}, "run_times": {"this_property": ["Our DFT code, r²SCAN single point (20 atoms, 54 k-points): 12 s on 4 vCPUs (AMD EPYC).", "Our DFT code, HSE06 single point with band energies (20 atoms, 3×3×3 k-mesh, bands at 4 k-points): 36 s on 16 vCPUs (AMD EPYC).", "Our DFT code, r²SCAN single point with band energies (20 atoms, 100 k-points, bands at 4 k-points): 14 s on 4 vCPUs (AMD EPYC).", "Our DFT code, r²SCAN DFPT Γ-point phonons, permittivity and Born charges with their ground state (20 atoms, 54 k-points, further k-points of its own for the field's response): 31 s on 16 vCPUs (AMD EPYC).", "pydefect, finite-size charge corrections, 13 runs: 2 to 3 s each on 4 vCPUs, summing to 30 s.", "Its runs, timed or not, include those on the perfect crystal, and any on an element, but not those behind its hull of competing phases."]}}